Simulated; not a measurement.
{"formula": "Mn2Si2O7", "space_group": "Cmcm", "property": "effective masses", "method": {"name": "r²SCAN+U without spin–orbit coupling or phonons, as the bare bands' conductivity masses, averaged over each edge's carriers at 300 K", "program": "The DFT code and BoltzTraP2 26.3.1"}, "notes": ["A carrier's mass is the harmonic mean over directions.", "The distance to the next band is the least at one k-point, among the states within 0.1 eV of the edge.", "The masses are averaged over magnetic domains.", "The moments are held in their order, which a real crystal may have lost at 300 K. Another order, even of nearly the same energy, can halve or double a heavy mass.", "These masses can depend strongly on the U, and with the same U two codes differed by a quarter in one of our tests. Real carriers in such a crystal may hop as small polarons, which are left out.", "The remaining notes are on the crystal's structure and ground state.", "In our tests on oxides, the gap in r²SCAN with a U missed measured ones by 0.5 eV on average, and was about as often too wide as too narrow.", "r²SCAN+U can choose the wrong magnetic order, or give one to a crystal that really has none."], "caution": "Some of these results are doubtful; see the notes after them.", "values": {"electron_mass_mₑ": 2.5, "electron_masses_by_direction_mₑ": {"along c": 1.5, "along b": 3.3, "along a": 4.5}, "electron_density_of_states_mass_mₑ": 3.7, "effective_density_of_conduction_states_at_300_K_per_cm3": 1.8e+20, "distance_to_the_next_conduction_band_of_its_spin_eV": 0.15, "hole_mass_mₑ": 7.6, "hole_masses_by_direction_mₑ": {"along b": 4.3, "along a": 8.9, "along c": 19}, "hole_density_of_states_mass_mₑ": 10, "effective_density_of_valence_states_at_300_K_per_cm3": 7.9e+20, "distance_to_the_next_valence_band_of_its_spin_eV": 0.0}, "structure": {"cell": {"a": 5.272, "b": 8.201, "c": 12.307}, "sites": [["Mn", "4a", 0, 0, 0], ["Mn", "4c", 0, 0.0312, 0.25], ["Si", "8f", 0, 0.3393, 0.6321], ["O", "4c", 0, 0.7619, 0.25], ["O", "8f", 0, 0.2177, 0.5332], ["O", "16h", 0.245, 0.0462, 0.1356]], "relaxed_in": "r²SCAN+U (U = 1.7 eV on Mn)", "starting_structure": "a calculated one from the Alexandria database"}, "ground_state": {"method": "r²SCAN+U", "program": "dft", "energy_above_hull_meV_per_atom": 92, "magnetic_order": "antiferromagnetic"}, "notes_on_the_results": {"notes": ["The gap of these bands, 1.64 eV, is well under HSE06's, 3.16, but HSE06 can overstate the gaps of such compounds, so either may be the nearer.", "The magnetic cell is twice as large as the crystal's primitive cell. That folds the bands, so the next band can be the same one, brought from another wavevector."], "on_the_method": {"known_error": "We have no test on magnets or on bands as narrow as its holes', whose masses depend strongly on the functional and the U, and whose real carriers often hop as small polarons."}}, "run_times": {"this_property": ["r²SCAN+U single point with band energies, 9 runs (44 atoms, 90 k-points, spin-polarised): from 28 s (bands at 1 k-point) to 3.2 min (bands at 257 k-points) on 16 vCPUs (AMD EPYC), summing to 19 min.", "BoltzTraP2, band interpolation and Boltzmann transport (44 atoms, 16 bands, 698 irreducible k-points): 22 s on 4 vCPUs (AMD EPYC).", "Together these used 5.0 vCPU-hours."]}}